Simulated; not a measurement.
{"series": "Added Cl atoms in amorphous In–Ga–Zn oxides in which Zn is 1/6 of the cations", "what_changes": "how much of the rest is Ga, in place of In, and the rate of cooling where the members' names differ in it", "about": "These values are gathered from the members' own records, and the series may have further members that aren't given here. A pair of members is compared in the methods that have both. The methods disagree on it if two put it in opposite orders, each by more than any stated margin, and it's otherwise too close to tell if one is within that margin. Signs are counted likewise. A percentage is null where the mean size is within the margin. Agreement between methods doesn't show that they're right.", "quantities": [{"quantity": "the mean over sites of the barrier of the lowest hop found at charge −1 (Cl moves to another place), in eV", "methods_and_checks": ["Plane-wave PAW DFT in our DFT code, in periodic amorphous cells of about 72 metal atoms that a learned potential quenched and r²SCAN relaxed. r²SCAN found the structures, and the hybrids are single points there. DD-PBE0 has 1/ε∞ of exact exchange, and HISS is a double range-separated hybrid. Each site is an O that was chosen at random, apart from its cell's others. \"HSE06, relaxed\" is no single point, but has each structure converged again in HSE06. At each charge DFT relaxed starting structures about the site. Where a first round of those gave a form of the wanted sort, with an even number of electrons, a learned potential proposed more. The lowest form of that sort was taken, which needn't be the lowest in the cell. Where hops were searched, it then settled, step by step, into any lower minimum that it reaches with its charge kept, either over less than 0.2 eV or, if that minimum is no hop away, by a way no higher than its lowest hop. The film wasn't annealed about it. Only the ion Cl⁻ was searched, between the film's atoms or in the place of an O that it pushes out. The first starts lay within about 3.5 Å of the chosen O, and were followed wherever they relaxed to. A hop moves the defect by over 1.5 Å, or changes which anions are bonded to each other. It keeps its charge all the way, and in r²SCAN has a barrier back of at least 0.15 eV. Ways on which the charge leaves for a band weren't aimed at, and don't count. A move of under 2.5 Å counts only if the ion both loses a metal and gains one. Changing places with an O was hardly searched. A hop may only cross the void that it's in, and leaving that can take several times as much, so the lowest doesn't show how mobile it is. A hop's barrier is r²SCAN's highest saddle over the start, with no zero-point energy or correction for images. Where it has several, those within 0.1 eV of that one were tested too, and some lower ones, as where its prefactor is large. Its rate adds the waiting time over any of them that lengthens the wait by a quarter or more in some method. An untested one may still be the slowest. A rate is along that one way, and counts no time in any minimum but the start. A hop's end may fall further. A single hop may be undone, so these aren't the activation energies of diffusion. A hop is a site's lowest of its sort in r²SCAN, even where the defect would sooner ionise. A site has no value where none of that sort was converged, and may have none where its search suggests a lower one, so those that have one needn't be typical. Nor has it one in a method in which the hop is shallow, with a filled level at its start or a counted saddle over the conduction edge or within 0.3 eV of it. Of a site's hops that end with the same sort of bonds among anions, only the lowest counts, and none does where a lower way was left unjoined. Two sites that lead to one form and hop count once. The methods share their sites, so they can agree on a difference that is only the sites' scatter. At 14 sites of seven such defects in two compositions, r²SCAN's search was repeated with about twice the starts and paths. Two, of F and Cl in an O's place, found lower starts and hadn't ended. Of the others' 14 lowest barriers, eight stayed within 0.05 eV, and six fell, by 3 to 23%, so a lower hop is often missed. Converged again in cells four times as large, in r²SCAN at the lower cutoff, 13 barriers moved by 0.06 eV (root mean square; 4% of their mean), and one of them by about 20%. Another, which moves 26 atoms, didn't converge there. At the same structures, 94 r²SCAN barriers, none of them O₂'s, differed in VASP by 0.05 eV (root mean square; 4% of their mean), and the oxide ion's by 9%. Against the RPA at the same structures, 131 barriers of F, Cl, N₂ and the oxide ion differed by 8% in r²SCAN, 4% in HSE06, 5% in DD-PBE0 and 14% in HISS (root mean squares, over their mean of 1.3 eV). These defects' prefactors weren't tested, and nor was the harmonic approximation. We know of no measured barrier or rate that is surely this defect's, so these values are unchecked."], "members": [{"member": "In:Ga:Zn = 5:0:1, cooled at 30 K/ps", "note": "Over 7 of 7 sites, with a standard error of about 0.29.", "r²SCAN": 1.29, "HSE06": 1.29, "DD-PBE0": 1.29, "HISS": 1.35, "HSE06, relaxed": 1.3}, {"member": "In:Ga:Zn = 4:1:1, cooled at 10 K/ps", "note": "Over 6 of 7 sites, with a standard error of about 0.20.", "r²SCAN": 1.64, "HSE06": 1.62, "DD-PBE0": 1.62, "HISS": 1.66, "HSE06, relaxed": 1.63}, {"member": "In:Ga:Zn = 3:2:1, cooled at 10 K/ps", "note": "Over 8 of 8 sites, with a standard error of about 0.21.", "r²SCAN": 1.28, "HSE06": 1.32, "DD-PBE0": 1.32, "HISS": 1.41, "HSE06, relaxed": 1.32}, {"member": "In:Ga:Zn = 2:3:1, cooled at 10 K/ps", "note": "Over 8 of 8 sites, with a standard error of about 0.20.", "r²SCAN": 1.13, "HSE06": 1.11, "DD-PBE0": 1.11, "HISS": 1.11, "HSE06, relaxed": 1.12}, {"member": "In:Ga:Zn = 1:4:1, cooled at 10 K/ps", "note": "Over 7 of 8 sites, with a standard error of about 0.23.", "r²SCAN": 1.42, "HSE06": 1.47, "DD-PBE0": 1.51, "HISS": 1.64, "HSE06, relaxed": 1.46}, {"member": "In:Ga:Zn = 0:5:1, cooled at 10 K/ps", "note": "Over 7 of 8 sites, with a standard error of about 0.20.", "r²SCAN": 1.21, "HSE06": 1.25, "DD-PBE0": 1.28, "HISS": 1.35, "HSE06, relaxed": 1.24}], "agreement": {"margin": 0.4, "all methods": {"on_each_member's_sign": {"agree": 6, "disagree": 0}, "on_each_pair's_order": {"agree": 1, "disagree": 0, "too_close_to_tell": 14}}, "HSE06 against r²SCAN": {"on_each_member's_sign": {"agree": 6, "disagree": 0}, "on_each_pair's_order": {"agree": 1, "disagree": 0, "too_close_to_tell": 14}, "mean_difference": 0.015, "mean_absolute_difference_as_percent_of_the_mean_size": 2.1, "mean_absolute_difference_in_changes_between_members_as_percent_of_their_mean_size": null}, "DD-PBE0 against r²SCAN": {"on_each_member's_sign": {"agree": 6, "disagree": 0}, "on_each_pair's_order": {"agree": 1, "disagree": 0, "too_close_to_tell": 14}, "mean_difference": 0.0267, "mean_absolute_difference_as_percent_of_the_mean_size": 3.0, "mean_absolute_difference_in_changes_between_members_as_percent_of_their_mean_size": null}, "HISS against r²SCAN": {"on_each_member's_sign": {"agree": 6, "disagree": 0}, "on_each_pair's_order": {"agree": 1, "disagree": 0, "too_close_to_tell": 14}, "mean_difference": 0.0917, "mean_absolute_difference_as_percent_of_the_mean_size": 7.4, "mean_absolute_difference_in_changes_between_members_as_percent_of_their_mean_size": null}, "HSE06, relaxed against r²SCAN": {"on_each_member's_sign": {"agree": 6, "disagree": 0}, "on_each_pair's_order": {"agree": 1, "disagree": 0, "too_close_to_tell": 14}, "mean_difference": 0.0167, "mean_absolute_difference_as_percent_of_the_mean_size": 1.8, "mean_absolute_difference_in_changes_between_members_as_percent_of_their_mean_size": null}}}, {"quantity": "the mean over sites of log10 of the rate per second of the lowest hop found at charge −1 (Cl moves to another place), at 400 °C", "methods_and_checks": ["Plane-wave PAW DFT in our DFT code, in periodic amorphous cells of about 72 metal atoms that a learned potential quenched and r²SCAN relaxed. r²SCAN found the structures, and the hybrids are single points there. DD-PBE0 has 1/ε∞ of exact exchange, and HISS is a double range-separated hybrid. Each site is an O that was chosen at random, apart from its cell's others. \"HSE06, relaxed\" is no single point, but has each structure converged again in HSE06. At each charge DFT relaxed starting structures about the site. Where a first round of those gave a form of the wanted sort, with an even number of electrons, a learned potential proposed more. The lowest form of that sort was taken, which needn't be the lowest in the cell. Where hops were searched, it then settled, step by step, into any lower minimum that it reaches with its charge kept, either over less than 0.2 eV or, if that minimum is no hop away, by a way no higher than its lowest hop. The film wasn't annealed about it. Only the ion Cl⁻ was searched, between the film's atoms or in the place of an O that it pushes out. The first starts lay within about 3.5 Å of the chosen O, and were followed wherever they relaxed to. A hop moves the defect by over 1.5 Å, or changes which anions are bonded to each other. It keeps its charge all the way, and in r²SCAN has a barrier back of at least 0.15 eV. Ways on which the charge leaves for a band weren't aimed at, and don't count. A move of under 2.5 Å counts only if the ion both loses a metal and gains one. Changing places with an O was hardly searched. A hop may only cross the void that it's in, and leaving that can take several times as much, so the lowest doesn't show how mobile it is. A hop's barrier is r²SCAN's highest saddle over the start, with no zero-point energy or correction for images. Where it has several, those within 0.1 eV of that one were tested too, and some lower ones, as where its prefactor is large. Its rate adds the waiting time over any of them that lengthens the wait by a quarter or more in some method. An untested one may still be the slowest. A rate is along that one way, and counts no time in any minimum but the start. A hop's end may fall further. A single hop may be undone, so these aren't the activation energies of diffusion. A hop is a site's lowest of its sort in r²SCAN, even where the defect would sooner ionise. A site has no value where none of that sort was converged, and may have none where its search suggests a lower one, so those that have one needn't be typical. Nor has it one in a method in which the hop is shallow, with a filled level at its start or a counted saddle over the conduction edge or within 0.3 eV of it. Of a site's hops that end with the same sort of bonds among anions, only the lowest counts, and none does where a lower way was left unjoined. Rates are from harmonic transition-state theory with quantum modes and no thermal expansion, times Skodje and Truhlar's tunnelling factor for a parabolic barrier. A prefactor is one saddle's rate divided by exp(−barrier/kT), so it includes the zero-point energy, which the barrier leaves out. Every method's rate has r²SCAN's prefactor, in which any other mode within 15 cm⁻¹ of zero counts as 15. Two sites that lead to one form and hop count once. The methods share their sites, so they can agree on a difference that is only the sites' scatter. At 14 sites of seven such defects in two compositions, r²SCAN's search was repeated with about twice the starts and paths. Two, of F and Cl in an O's place, found lower starts and hadn't ended. Of the others' 14 lowest barriers, eight stayed within 0.05 eV, and six fell, by 3 to 23%, so a lower hop is often missed. Converged again in cells four times as large, in r²SCAN at the lower cutoff, 13 barriers moved by 0.06 eV (root mean square; 4% of their mean), and one of them by about 20%. Another, which moves 26 atoms, didn't converge there. At the same structures, 94 r²SCAN barriers, none of them O₂'s, differed in VASP by 0.05 eV (root mean square; 4% of their mean), and the oxide ion's by 9%. Against the RPA at the same structures, 131 barriers of F, Cl, N₂ and the oxide ion differed by 8% in r²SCAN, 4% in HSE06, 5% in DD-PBE0 and 14% in HISS (root mean squares, over their mean of 1.3 eV). These defects' prefactors weren't tested, and nor was the harmonic approximation. We know of no measured barrier or rate that is surely this defect's, so these values are unchecked."], "members": [{"member": "In:Ga:Zn = 5:0:1, cooled at 30 K/ps", "note": "Over 7 of 7 sites, with a standard error of about 2.07.", "r²SCAN": 3.3, "HSE06": 3.2, "DD-PBE0": 3.2, "HISS": 2.6, "HSE06, relaxed": 3.1}, {"member": "In:Ga:Zn = 4:1:1, cooled at 10 K/ps", "note": "Over 6 of 7 sites, with a standard error of about 1.33.", "r²SCAN": 0.8, "HSE06": 0.9, "DD-PBE0": 0.9, "HISS": 0.6, "HSE06, relaxed": 0.9}, {"member": "In:Ga:Zn = 3:2:1, cooled at 10 K/ps", "note": "Over 8 of 8 sites, with a standard error of about 1.46.", "r²SCAN": 3.1, "HSE06": 2.9, "DD-PBE0": 2.8, "HISS": 2.1, "HSE06, relaxed": 2.8}, {"member": "In:Ga:Zn = 2:3:1, cooled at 10 K/ps", "note": "Over 8 of 8 sites, with a standard error of about 1.51.", "r²SCAN": 4.2, "HSE06": 4.4, "DD-PBE0": 4.4, "HISS": 4.3, "HSE06, relaxed": 4.4}, {"member": "In:Ga:Zn = 1:4:1, cooled at 10 K/ps", "note": "Over 6 of 8 sites, with a standard error of about 1.90. Those that have it needn't be typical.", "r²SCAN": 3.1, "HSE06": 2.5, "DD-PBE0": 2.2, "HISS": 1.1, "HSE06, relaxed": 2.6}, {"member": "In:Ga:Zn = 0:5:1, cooled at 10 K/ps", "note": "Over 7 of 8 sites, with a standard error of about 1.44.", "r²SCAN": 4.4, "HSE06": 4.1, "DD-PBE0": 3.8, "HISS": 3.3, "HSE06, relaxed": 4.1}], "agreement": {"margin": 2.93, "all methods": {"on_each_member's_sign": {"agree": 2, "disagree": 0, "too_close_to_tell": 4}, "on_each_pair's_order": {"agree": 1, "disagree": 0, "too_close_to_tell": 14}}, "HSE06 against r²SCAN": {"on_each_member's_sign": {"agree": 3, "disagree": 0, "too_close_to_tell": 3}, "on_each_pair's_order": {"agree": 2, "disagree": 0, "too_close_to_tell": 13}, "mean_difference": -0.15, "mean_absolute_difference_as_percent_of_the_mean_size": 7.9, "mean_absolute_difference_in_changes_between_members_as_percent_of_their_mean_size": null}, "DD-PBE0 against r²SCAN": {"on_each_member's_sign": {"agree": 3, "disagree": 0, "too_close_to_tell": 3}, "on_each_pair's_order": {"agree": 1, "disagree": 0, "too_close_to_tell": 14}, "mean_difference": -0.267, "mean_absolute_difference_as_percent_of_the_mean_size": 11.6, "mean_absolute_difference_in_changes_between_members_as_percent_of_their_mean_size": null}, "HISS against r²SCAN": {"on_each_member's_sign": {"agree": 2, "disagree": 0, "too_close_to_tell": 4}, "on_each_pair's_order": {"agree": 1, "disagree": 0, "too_close_to_tell": 14}, "mean_difference": -0.817, "mean_absolute_difference_as_percent_of_the_mean_size": 27.0, "mean_absolute_difference_in_changes_between_members_as_percent_of_their_mean_size": null}, "HSE06, relaxed against r²SCAN": {"on_each_member's_sign": {"agree": 3, "disagree": 0, "too_close_to_tell": 3}, "on_each_pair's_order": {"agree": 2, "disagree": 0, "too_close_to_tell": 13}, "mean_difference": -0.167, "mean_absolute_difference_as_percent_of_the_mean_size": 8.5, "mean_absolute_difference_in_changes_between_members_as_percent_of_their_mean_size": null}}}, {"quantity": "the mean over sites of the formation energy at charge −1, in eV", "methods_and_checks": ["Plane-wave PAW DFT in our DFT code, in periodic amorphous cells of about 72 metal atoms that a learned potential quenched and r²SCAN relaxed. r²SCAN found the structures, and the hybrids are single points there. DD-PBE0 has 1/ε∞ of exact exchange, and HISS is a double range-separated hybrid. Each site is an O that was chosen at random, apart from its cell's others. \"HSE06, relaxed\" is no single point, but has each structure converged again in HSE06. At each charge DFT relaxed starting structures about the site. Where a first round of those gave a form of the wanted sort, with an even number of electrons, a learned potential proposed more. The lowest form of that sort was taken, which needn't be the lowest in the cell. Where hops were searched, it then settled, step by step, into any lower minimum that it reaches with its charge kept, either over less than 0.2 eV or, if that minimum is no hop away, by a way no higher than its lowest hop. The film wasn't annealed about it. Only the ion Cl⁻ was searched, between the film's atoms or in the place of an O that it pushes out. The first starts lay within about 3.5 Å of the chosen O, and were followed wherever they relaxed to. A formation energy has the Fermi level at the same method's conduction edge, counts Cl from ½Cl₂ at rest, and has Kumagai and Oba's correction for a charge's images. A site that has no such form, as one that traps nothing, has no value. Two sites that lead to one form count once. The methods share their sites, so they can agree on a difference that is only the sites' scatter. At 30 sites of ten such defects in three compositions, r²SCAN's search was repeated with up to twice the starts and other random shakes. Of their 55 forms, 51 kept their energy within 0.05 eV. The other four differed by 0.3 to 0.5 eV (20 to 35% of r²SCAN's mean gap), two each way, so a search can miss a lower form. In cells four times as large, relaxed again in r²SCAN at the lower cutoff and with no new search, 55 formation energies moved by 0.13 eV, and 39 levels by 0.12 (root mean squares; both about 9% of that gap). Those of charged added O, of two holes and of two trapped electrons moved by up to 0.5. At the same structures, 16 r²SCAN levels differed in VASP by 0.04 eV, and 47 formation energies by 0.08 (root mean squares; 3 and 6% of that gap). No energy or level of this defect in an amorphous film was compared with a measurement, so those and their trends with composition are unchecked. In crystals, the enthalpies of making ZnCl₂, GaCl₃ and InCl₃ from their metals' oxides and Cl₂, with O₂ given off, were compared with measured ones, at 298 K and with r²SCAN's harmonic modes. HSE06's were 0.06 eV off for each Cl (a root mean square; 25% of these small enthalpies), within our bar of 0.2 eV, r²SCAN's 28%, DD-PBE0's 24% and HISS's 9%. HSE06's changes between metals were off by 12% of the measured changes, within our bar of 50%. None has dispersion, which would lower these open crystals, so errors may cancel there. HSE06's gap of amorphous InGaZnO₄ is 21% under measured ones, and DD-PBE0's and HISS's are 8 to 9% over."], "members": [{"member": "In:Ga:Zn = 5:0:1, cooled at 30 K/ps", "note": "Over 7 of 7 sites, with a standard error of about 0.18. Hops were searched at 6 sites, which lets a form settle lower.", "r²SCAN": -0.53, "HSE06": -0.42, "DD-PBE0": -0.71, "HISS": -1.14, "HSE06, relaxed": -0.46}, {"member": "In:Ga:Zn = 4:1:1, cooled at 10 K/ps", "note": "Over 6 of 7 sites, with a standard error of about 0.12. Hops were searched at 7 sites, which lets a form settle lower.", "r²SCAN": -0.71, "HSE06": -0.59, "DD-PBE0": -0.95, "HISS": -1.24, "HSE06, relaxed": -0.64}, {"member": "In:Ga:Zn = 3:2:1, cooled at 10 K/ps", "note": "Over 8 of 8 sites, with a standard error of about 0.15. Hops were searched at 8 sites, which lets a form settle lower.", "r²SCAN": -0.67, "HSE06": -0.54, "DD-PBE0": -0.95, "HISS": -1.12, "HSE06, relaxed": -0.58}, {"member": "In:Ga:Zn = 2:3:1, cooled at 10 K/ps", "note": "Over 8 of 8 sites, with a standard error of about 0.23. Hops were searched at 8 sites, which lets a form settle lower.", "r²SCAN": -0.83, "HSE06": -0.69, "DD-PBE0": -1.18, "HISS": -1.25, "HSE06, relaxed": -0.72}, {"member": "In:Ga:Zn = 1:4:1, cooled at 10 K/ps", "note": "Over 8 of 8 sites, with a standard error of about 0.20. Hops were searched at 8 sites, which lets a form settle lower.", "r²SCAN": -1.0, "HSE06": -0.92, "DD-PBE0": -1.49, "HISS": -1.54, "HSE06, relaxed": -0.95}, {"member": "In:Ga:Zn = 0:5:1, cooled at 10 K/ps", "note": "Over 8 of 8 sites, with a standard error of about 0.09. Hops were searched at 8 sites, which lets a form settle lower.", "r²SCAN": -1.22, "HSE06": -1.13, "DD-PBE0": -1.76, "HISS": -1.69, "HSE06, relaxed": -1.15}], "agreement": {"margin": 0.33, "all methods": {"on_each_member's_sign": {"agree": 6, "disagree": 0}, "on_each_pair's_order": {"agree": 5, "disagree": 0, "too_close_to_tell": 10}}, "HSE06 against r²SCAN": {"on_each_member's_sign": {"agree": 6, "disagree": 0}, "on_each_pair's_order": {"agree": 5, "disagree": 0, "too_close_to_tell": 10}, "mean_difference": 0.112, "mean_absolute_difference_as_percent_of_the_mean_size": 13.5, "mean_absolute_difference_in_changes_between_members_as_percent_of_their_mean_size": null}, "DD-PBE0 against r²SCAN": {"on_each_member's_sign": {"agree": 6, "disagree": 0}, "on_each_pair's_order": {"agree": 5, "disagree": 0, "too_close_to_tell": 10}, "mean_difference": -0.347, "mean_absolute_difference_as_percent_of_the_mean_size": 41.9, "mean_absolute_difference_in_changes_between_members_as_percent_of_their_mean_size": null}, "HISS against r²SCAN": {"on_each_member's_sign": {"agree": 6, "disagree": 0}, "on_each_pair's_order": {"agree": 5, "disagree": 0, "too_close_to_tell": 10}, "mean_difference": -0.503, "mean_absolute_difference_as_percent_of_the_mean_size": 60.9, "mean_absolute_difference_in_changes_between_members_as_percent_of_their_mean_size": null}, "HSE06, relaxed against r²SCAN": {"on_each_member's_sign": {"agree": 6, "disagree": 0}, "on_each_pair's_order": {"agree": 5, "disagree": 0, "too_close_to_tell": 10}, "mean_difference": 0.0767, "mean_absolute_difference_as_percent_of_the_mean_size": 9.3, "mean_absolute_difference_in_changes_between_members_as_percent_of_their_mean_size": null}}}]}